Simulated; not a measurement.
{"title": "the first reaction of F₂ near the Si–Si back bond of (*O)(*Si)(*SiF)SiF, on Si(100)-(2×1), with one F on each dimer atom", "sort": "an etchant's first reaction at a bond", "process": "chemical etching, by neutral molecules or atoms in a vacuum, with no ions, light or solvent", "equation": "the surface + F₂(g) → F (on a further Si46) + F (on the site's own Si49), with the surface's Si41–Si49 (the named bond) parted", "notation": "A star marks an atom that is bound to the rest of the solid, a dot a dangling bond, and (g) one molecule or atom in the gas.", "surface": "Si(100)-(2×1), with one F on each dimer atom. An O atom was put into one of the reacting atom's bonds to the solid.", "molecules": ["F₂, fluorine"], "method": {"slab": "The slab was cut from the bulk crystal, with 7 atomic layers and an H-capped back. The lowest 2 layers and their H are held. For this record DFT relaxed all but the 32 held atoms of the slab's 81 (Si₅₆H₁₆OF₈), in a periodic cell of 10.87 by 10.87 Å at 90° (1.18 nm²) that is 25 Å high. The cell's sides and the held atoms' places were set beforehand, with our DFT code, another plane-wave PAW code.", "dft": "Plane-wave PAW DFT in VASP 6.6.1, with a cutoff of 500 eV, a 2×2 mesh of k-points shifted from Γ by 0.5 and 0.5 of a step, Gaussian smearing of 0.01 eV and a dipole correction. Each gas is one molecule in a box, at the same cutoff. The PAW datasets are VASP's F_GW_new, H_GW, O_GW_new and Si, whose projectors are applied in real space on slabs. Structures were converged on r²SCAN+rVV10's own forces, to 0.03 eV/Å unless a doubt says otherwise, by our optimiser, in which a learned potential only chooses the next point. Each energy is then a single point from a fresh start, with its total moment held at a whole number. Where a closed shell on a slab had orbitals that polarise easily, or a narrow gap, a start with opposed moments was tried too, and a triplet if that won, if the gap was narrow or, in r²SCAN+rVV10, if one atom had filled and empty levels close together. A molecule with a small gap was tried at other total moments. Other methods began from r²SCAN+rVV10's moments, and on a slab kept an open shell's total. The lowest state is given, and that search can miss a lower one. The values in HSE06-D3(BJ), rev-vdW-DF2 and RPBE are such single points on r²SCAN+rVV10's structures, and not those methods' own minima or saddles. RPBE has no dispersion term, so can put a state that dispersion binds, as it does a large adsorbed molecule, far too high. Short launches in RPBE start each run, seed its spins, and print the charges of r²SCAN+rVV10's orbitals, which they then hold still. Their energies and forces, of which VASP can warn, aren't used. HSE06's exact exchange is on VASP's coarser grid (PRECFOCK = Fast), which by an estimate puts about 1% of such cases off by 0.02 to 0.05 eV, or over 10% of a small value.", "search": "Paths were searched with the potential PET-MAD (PET-MAD-S 1.6, learned from r²SCAN without spin), with D3(BJ) added. From 3 choices of reacting atoms it relaxed 80 poses with the bonds half made, tried to climb from 16 of them to saddles, and drove the bonds from 10 other starts, and found 10 paths, repeats included. The choices were of these sorts: end on; side on. One of the lowest paths was then tried in DFT. A lower path, or another reaction altogether, may exist. Any barrier between the gas and the path's start wasn't searched for in DFT. Beside those counts, a second search from 40 new starts, with another learned potential, offered DFT no further path. Paths that begin after some other reaction were refused.", "zero_point_terms": "They are harmonic, from the vibrations of 10 atoms at and around the reacting bonds, with all the others held. DFT's are from central differences of 0.03 Å, which soften the turning of an X–H, so that a free H₂'s or HF's reads up to about 200i cm⁻¹. "}, "known_errors": ["Where 17 saddles from the same search were set against experiments, mostly for small molecules on silicon and metals, r²SCAN+rVV10's energy from the gas was off by 0.38 eV on average (70% of their mean size), and too low in 16. Against seven measured activation energies of eliminations from silanes, halodisilanes and germanes in the gas, r²SCAN+rVV10 with zero-point terms was off by 0.18 eV on average (8%), and missed our mark on the changes between like reactions (0.28 eV off, or about 100% of their mean size). On those molecules ωB97M-V (7%) and CCSD(T) (5%) met our marks. The highest step of one atom's removal didn't predict the measured activation energies of eight whole etches of Si and SiO₂, and missed our mark. Three of those, all by halogens or their atoms, had a stage for which no path to a stable product was found, and the other five were off by 0.8 eV on average (about 80%). These checks, and any counts of repeated searches, are from calculations in our DFT code, another code. The quickest 26 of 28 steps that were searched afresh in both codes had the same sort of outcome, though in one a search found only a part of the path. Their r²SCAN+rVV10 barriers and other energies differed by a mean 0.018 eV (under 2%), and by at most 0.05 eV but for two reaction energies (0.13 and 0.28 eV), whose searches probably found different products. The other 2 weren't compared.", "In a random 44 steps with a whole barrier, a harder search from another seed moved that by a mean 0.04 eV (3%), and lowered no highest saddle by over 0.05 eV, but in two it found only a barrier 0.3 or 0.5 eV (5 or 48%) higher. Of eight with a partial or stray path, it lowered one by 1.05 eV (75% of those barriers' mean). Of 11 with no barrier, it gave a saddle in one. ", "Energies are electronic ones, extrapolated to no smearing, with no zero-point, thermal or entropy terms and no spin–orbit coupling. They hold for this slab and coverage, and the slab's size wasn't varied for this case.", "Only this bond was searched, so the etchant may react more easily at another. "], "reacting_bonds": {"mechanism_searched": "A search for the cleavage of just this bond found no path from the whole etchant and surface. So this one asked only for one F–F bond's parting beside it, and the equation tells what followed.", "how_the_search_began": "side on", "bonds_to_break": ["F82–F83"], "pairs_that_the_search_drew_together": ["Si49–F82", "Si41–F83"], "bonds_free_to_break_or_stay": ["Si49–Si41"]}, "outcome": "No barrier was found along this path. DFT followed it downhill to the reacted state. It starts 0.10 eV below the reactants apart, with the gas's nearest atom 3.0 Å from one of the surface's. The gas can also stay whole, as the adsorbed complex, and the barrier from that is unknown.", "values": [{"quantity": "barrier from the path's start to its end", "definition": "No saddle was found, in r²SCAN+rVV10. The other methods didn't test that.", "eV": {"r²SCAN+rVV10": 0.0}}, {"quantity": "adsorption energy", "definition": "The energy of the adsorbed complex less that of the reactants apart. It's negative where the gas binds, before it reacts. Only places near the reacting sites were searched.", "eV": {"r²SCAN+rVV10": -0.24, "HSE06-D3(BJ)": -0.03, "rev-vdW-DF2": -0.19, "RPBE": 0.18}, "agreement": "The slab's 3 methods with dispersion agree on the sign, and span 0.21 eV, or 88% of r²SCAN+rVV10's value. RPBE, without dispersion, has the opposite sign to r²SCAN+rVV10.", "zero_point_term_to_add_eV": {"r²SCAN+rVV10": 0.01}}, {"quantity": "reaction energy", "definition": "The energy of the path's end less that of the reactants apart. It's negative where the step releases energy. The product is the minimum in which this path ends, and may not be the lowest.", "eV": {"r²SCAN+rVV10": -6.36, "HSE06-D3(BJ)": -6.05, "rev-vdW-DF2": -6.16, "RPBE": -5.52}, "agreement": "The slab's 3 methods with dispersion agree on the sign, and span 0.31 eV, or 5% of r²SCAN+rVV10's value. RPBE, without dispersion, has the same sign as r²SCAN+rVV10.", "zero_point_term_to_add_eV": {"r²SCAN+rVV10": 0.04}}], "notes": ["DFT's first path had no barrier, and ended on the surface, before anything left, at -6.36 eV from the reactants apart in r²SCAN+rVV10. It then tried the proposed paths whose products the potential put lower. That gave a path whose saddles and end reach -0.14 eV, and whose end, which may be no minimum or may have reacted further, lies at -5.73 eV. It was less sound or not clearly better, so this record gives the first. The first's end lies at -6.36 eV."], "states": {"about": "All of these are r²SCAN+rVV10's, unless a key names another method. An atom's number is its place in the cell, and a bonded neighbour is any atom within about 1.3 times the sum of the covalent radii, which at a saddle can be a mere contact. Energies count from the surface before the step, with any arriving gas far away. A slab's gap and edges are those of the whole thin slab at its k-points, surface states and underside included, so they aren't the material's own. Those points omit Γ, so they can overstate even the slab's gap, and serve only to compare states. Where a molecule has no bound empty level, its LUMO is a state of its box. The dipole is the whole cell's, and is positive where its positive end is on top. Bader's charges are left out where their basins were doubtful, and on a slab with covalent bonds between like atoms, where their signs can mislead. Hirshfeld's are on another scale, and are usually several times smaller. ", "in_order": [{"state": "the surface before the step", "is": "a minimum", "lengths_Å": {"Si49–Si41": 2.34}, "bonded_neighbours_Å": {"Si41": "Si50 2.33, Si37 2.34, Si49 2.34, Si34 2.37", "Si49": "F73 1.59, O81 1.63, Si41 2.34, Si52 2.41"}, "hirshfeld_charges_e": {"Si41": -0.02, "Si49": 0.33}, "gap_eV": {"r²SCAN+rVV10": 1.66, "HSE06-D3(BJ)": 2.1}, "band_edges_from_the_vacuum_eV": {"r²SCAN+rVV10": {"highest_filled": -6.86, "lowest_empty": -5.2}, "HSE06-D3(BJ)": {"highest_filled": -7.22, "lowest_empty": -5.11}}, "dipole_e_Å": -1.05}, {"state": "the arriving gas", "is": "a molecule of F₂", "lengths_Å": {"F82–F83": 1.4}, "bonded_neighbours_Å": {"F82": "F83 1.40", "F83": "F82 1.40"}, "hirshfeld_charges_e": {"F82": 0.0, "F83": 0.0}, "homo_lumo_gap_eV": {"r²SCAN+rVV10": 4.66, "HSE06-D3(BJ)": 7.13}}, {"state": "the adsorbed complex", "is": "a minimum off the path, the lowest that was found with the gas whole, which may lie at another site", "energy_eV": -0.24, "lengths_Å": {"F82–F83": 1.42, "F83–Si46": 3.0, "F83–Si41": 3.02}, "bonded_neighbours_Å": {"Si41": "Si50 2.33, Si37 2.34, Si49 2.35, Si34 2.38", "Si46": "Si51 2.35, Si54 2.35, Si35 2.36, Si34 2.37", "F82": "F83 1.42", "F83": "F82 1.42"}, "hirshfeld_charges_e": {"Si41": -0.03, "Si46": -0.02, "F82": 0.03, "F83": 0.03}, "gap_eV": {"r²SCAN+rVV10": 0.5, "HSE06-D3(BJ)": 1.62}, "dipole_e_Å": -1.02}, {"state": "the path's start", "is": "no minimum, but the point from which DFT's free relaxation began, as the potential's search placed it", "energy_eV": -0.1, "lengths_Å": {"F82–F83": 1.4, "Si49–F82": 4.55, "Si41–F83": 4.79, "Si49–Si41": 2.34}}, {"state": "the path's end", "is": "a minimum", "energy_eV": -6.36, "lengths_Å": {"F82–F83": 3.43, "Si49–F82": 4.24, "Si41–F83": 3.26, "Si49–Si41": 3.57}, "bonded_neighbours_Å": {"Si41": "Si37 2.31, Si34 2.33, Si50 2.35", "Si49": "F73 1.58, F83 1.58, O81 1.64, Si52 2.35", "F82": "Si46 1.68", "F83": "Si49 1.58"}, "hirshfeld_charges_e": {"Si41": 0.16, "Si49": 0.47, "F82": -0.21, "F83": -0.16}, "gap_eV": {"r²SCAN+rVV10": 0.59, "HSE06-D3(BJ)": 0.99}, "dipole_e_Å": -1.06, "other_bonds_since_the_reactants": "Si46–F82 and Si49–F83 formed"}]}, "structures": {"about": "Positions in Å of the reacting groups and the atoms that hold them, with the vacuum along +z. The minima and saddles are r²SCAN+rVV10's. The slab is periodic in its plane, so two bonded atoms may be printed a cell apart.", "the path's start": "Si34 2.73 8.14 12.47; Si37 5.46 5.43 12.25; Si41 4.21 6.77 13.71; Si46 1.32 9.56 13.73; Si49 3.57 5.10 15.23; Si50 5.99 7.68 14.91; Si52 5.03 3.20 14.98; F73 3.70 5.61 16.74; O81 1.99 4.77 14.97; F82 2.17 7.61 18.77; F83 2.98 8.47 18.02", "the path's end": "Si34 2.64 8.23 12.43; Si37 5.45 5.36 12.24; Si41 4.32 6.97 13.44; Si46 1.56 9.34 14.25; Si49 3.56 4.40 15.80; Si50 5.98 7.69 14.95; Si52 5.20 2.92 14.99; F73 2.66 3.70 16.89; O81 2.59 4.92 14.59; F82 2.46 8.47 15.36; F83 4.19 5.71 16.44"}, "run_times": ["relaxations with the learned potential PET-MAD and D3(BJ) (81 atoms): 60 s on 8 vCPUs (AMD EPYC).", "r²SCAN+rVV10 relaxation in VASP, with the learned potential PET-MAD choosing the steps (81 atoms): 659 s on 16 vCPUs (AMD EPYC).", "r²SCAN+rVV10 single point in VASP, after a rough start in RPBE, 12 runs (81 to 83 atoms): 252 to 6,725 s each on 32 vCPUs (AMD EPYC).", "search for the step's paths with the learned potential PET-MAD and D3(BJ), 2 runs (83 atoms): 848 to 4,370 s each on 16 vCPUs (AMD EPYC, Intel Xeon).", "starts for a second search with the learned potential PET-MAD and D3(BJ), 2 runs (83 atoms): 349 to 377 s each on 8 vCPUs (AMD EPYC).", "searches for saddles and their ends with a learned potential, and not DFT, 2 runs (83 atoms): 222 to 227 s each on one shared H100.", "search for the lowest product with the learned potential PET-MAD and D3(BJ) (83 atoms): 204 s on 16 vCPUs (AMD EPYC).", "r²SCAN+rVV10 relaxation in VASP, with the learned potential PET-MAD choosing the steps, 6 runs (81 to 83 atoms): 267 to 2,689 s each on 32 vCPUs (AMD EPYC, Intel Xeon).", "r²SCAN+rVV10 relaxation of a molecule in VASP, with the learned potential PET-MAD choosing the steps (2 atoms): 123 s on 8 vCPUs (AMD EPYC).", "r²SCAN+rVV10 single point of a molecule in VASP, after a rough start in RPBE (2 atoms): 95 s on 8 vCPUs (AMD EPYC).", "rev-vdW-DF2 single point of a molecule in VASP, after a rough start in RPBE (2 atoms): 82 s on 8 vCPUs (AMD EPYC).", "RPBE single point of a molecule in VASP, after a rough start in RPBE (2 atoms): 48 s on 8 vCPUs (AMD EPYC).", "HSE06-D3(BJ) single point of a molecule in VASP, after a rough start in RPBE (2 atoms): 30 s on 8 vCPUs (AMD EPYC).", "rev-vdW-DF2 single point in VASP, after a rough start in RPBE, 6 runs (81 to 83 atoms): 189 to 2,347 s each on 16 vCPUs (AMD EPYC, Intel Xeon).", "RPBE single point in VASP, after a rough start in RPBE, 6 runs (81 to 83 atoms): 187 to 1,472 s each on 16 vCPUs (AMD EPYC).", "HSE06-D3(BJ) single point in VASP, after a rough start in RPBE, 6 runs (81 to 83 atoms): 672 to 1,105 s each on 32 vCPUs (AMD EPYC, Intel Xeon).", "r²SCAN+rVV10 force constants by finite differences in VASP, 8 runs (81 to 83 atoms): 1,990 to 13,177 s each on 32 vCPUs (AMD EPYC, Intel Xeon).", "r²SCAN+rVV10 force constants by finite differences in VASP (2 atoms): 323 s on 8 vCPUs (AMD EPYC).", "r²SCAN+rVV10 search for saddles and their ends in VASP, with the learned potential PET-MAD choosing the steps, 2 runs (83 atoms): 4,762 to 7,399 s each on 32 vCPUs (AMD EPYC).", "search for open lines to the bond with the learned potential PET-MAD and D3(BJ) (83 atoms): 570 s on 16 vCPUs (AMD EPYC).", "r²SCAN+rVV10 search for a direct attack in VASP, with the learned potential PET-MAD choosing the steps (83 atoms): 8,055 s on 32 vCPUs (AMD EPYC).", "search for an intact product with the learned potential PET-MAD and D3(BJ) (83 atoms): 237 s on 16 vCPUs (Intel Xeon)."]}